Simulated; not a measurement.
{"formula": "FeGeF4", "space_group": "Pmn2_1", "property": "altermagnetism and spin splitting", "method": {"name": "r²SCAN+U (U = 2.5 eV on Fe)", "program": "dft", "known_error": "Its classing of a given order agreed with a second analysis for all 137 antiferromagnets in our tests, and r²SCAN overstated the largest splitting by 40% in the one metal that we set against photoemission (Yang et al., arXiv:2405.12575)."}, "notes": ["These values belong to the calculated collinear order, which may well not be the real one, and another order would have others.", "In the calculated order, spins are opposed in all of the Fe–Fe pairs at 4.01 Å and in none at 5.38 Å. The real crystal's pattern can be another.", "The remaining notes are on the crystal's structure and ground state.", "In our tests on five chlorides and bromides, the gap in r²SCAN with a U was up to 1.5 eV too narrow. We have tested no fluoride, whose gap may be several eV too narrow.", "r²SCAN+U can choose the wrong magnetic order, or give one to a crystal that really has none."], "caution": "Some of these results are doubtful; see the notes after them.", "structure": {"cell": {"a": 5.884, "b": 5.479, "c": 5.377}, "sites": [["Fe", "2a", 0, 0.0397, 0], ["Ge", "2a", 0, 0.5914, 0.425], ["F", "2a", 0, 0.3805, 0.0839], ["F", "2a", 0, 0.8063, 0.7304], ["F", "4b", 0.2058, 0.8223, 0.2617]], "relaxed_in": "r²SCAN+U (U = 2.5 eV on Fe)", "starting_structure": "a calculated one from the Alexandria database"}, "values": {"is_altermagnet": true, "largest_spin_moment_within_a_sphere_μB": 3.37, "wave_type": "d", "mean_splitting_in_the_top_1_eV_of_filled_states_eV": 0.012, "mean_splitting_in_the_bottom_1_eV_of_empty_states_eV": 0.029, "largest_splitting_in_those_filled_states_eV": 0.054, "is_clearly_below_other_sorts_of_order": false, "best_other_order_less_best_altermagnet_meV_per_magnetic_atom": 0.2}, "ground_state": {"method": "r²SCAN+U", "program": "dft", "energy_above_hull_meV_per_atom": 142, "magnetic_order": "antiferromagnetic"}, "notes_on_the_results": {"notes": ["It is an altermagnet, of d-wave type. No translation or inversion takes one spin's atoms to the other's, but a twofold screw rotation does. So the two spins' bands are split, with a sign that changes across two surfaces through Γ. Of the orders that were searched, the best that isn't an altermagnet lies within 0.5 meV per Fe of it, which is too close to rank. That compares the best order of each sort on the structure and k-points of the search's rougher runs, and so leaves out what each gains by relaxing. An order that alternates from cell to cell is no altermagnet. For each of the 7 distinct ways to double the cell, the one that is most like this order was also run, with no atom moved from this order's own relaxed structure. The lowest of those, which alternates across the (010) planes, lies within 0.5 meV per Fe of it, which is too close to rank. The energy that is given for the best other order counts the lowest of the doubled cells too.", "The splittings leave out spin–orbit coupling, and are between each band and the same band of the other spin at its k-point. A mean splitting is over a mesh of 1,009 k-points that is skewed to keep off the planes where symmetry allows no splitting. The largest splitting found in the top 1 eV of the filled states is 0.054 eV, between −0.95 and −0.89 eV from the valence top, at a point near k = (0.49, 0.25, 0.3). Bands are paired in order of energy, which understates a splitting where they cross. Here k is in the reciprocal axes of the conventional cell.", "The remaining notes are on the crystal's structure and ground state.", "Another structure of this formula, one from Alexandria in space group C2/c, lies 18 meV per atom below the crystal."]}, "run_times": {"this_property": ["r²SCAN+U single point with band energies (12 atoms, 240 k-points, bands at 504 k-points, spin-polarised): 34 s on 16 vCPUs (AMD EPYC).", "r²SCAN+U single point (12 atoms, 128 k-points, spin-polarised): 35 s on 4 vCPUs (AMD EPYC).", "r²SCAN+U single point, 7 runs (24 atoms, spin-polarised): from 6 s to 29 s (both of those: 64 k-points) on 16 vCPUs (AMD EPYC), summing to 2.6 min.", "Together these used 53 vCPU-minutes."]}}